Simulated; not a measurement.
{"formula": "NiGaS2", "space_group": "P-4m2", "property": "orbital make-up of the electronic states", "method": {"name": "r²SCAN, with Löwdin's projections of the states", "program": "our DFT code", "known_error": "In our tests on 61 crystals, our DFT code and VASP agreed within 0.05 eV on a centre and 1 point on a share nine times in ten, but another choice of orbitals often changes a share by 10 to 60% of itself, and typically moves a centre by 0.1 eV, or by 0.3 for an early metal's d and 0.7 for a metal's p."}, "notes": ["Our DFT code projects the states on free atoms' orbitals, made orthogonal by Löwdin's method, and our own script averages over energy, so counts and shares are approximate.", "A shell's centre is the mean energy of the middle 80% of its filled states, over all its element's atoms, and its marks are the means around their 10% and 90% points. Its count includes its share of the bonds, so a formally empty shell has one too.", "Energies are from the Fermi level, and states are counted down to −12 eV, or −17 for Ga 4s, Ga 4p and S 3p. A shell may have gaps between its marks, so its centre is a mean and needn't be a level. Weight in a distant band can pull a mark far out, and the centre too.", "Densities of states are of both spins, and are converged to about 5%, except beside narrow peaks and in dips. Those at the Fermi level are averaged over about 0.1 eV, so beside a steep edge they take in its tail.", "The rest of the states lies in shells that aren't named, such as most elements' outer s, or in no orbital, as between the atoms. Most metals' empty p shells aren't projected on, so their neighbours' counts and shares take in part of that weight.", "The remaining notes are on the crystal's structure and ground state.", "Without a U, r²SCAN can turn an insulating sulfide or selenide with moments into a metal, as r²SCAN did GaV₄S₈ in our tests, though most such metals had no gap in HSE06 either.", "r²SCAN can give a metal moments that are too large, or that the real one lacks, and can choose the wrong order."], "caution": "The crystal's structure or ground state is in some doubt; see the notes after the results.", "values": {"filled_shells": {"Ni 3d": {"electrons_per_atom": 8.8, "centre_eV": -1.95, "lower_mark_eV": -4.6, "upper_mark_eV": -0.7}, "Ga 4s": {"electrons_per_atom": 1.0, "centre_eV": -8.81, "lower_mark_eV": -15.3, "upper_mark_eV": -3.2}, "Ga 4p": {"electrons_per_atom": 1.7, "centre_eV": null, "lower_mark_eV": null, "upper_mark_eV": -2.4}, "S 3p": {"electrons_per_atom": 4.6, "centre_eV": -5.09, "lower_mark_eV": -7.6, "upper_mark_eV": -2.4}}, "states_at_the_fermi_level_per_eV_per_atom": 0.23, "mean_states_per_eV_per_atom_in_ranges_from_the_fermi_level": {"−1.5 to 0 eV": 0.68, "−0.3 to 0 eV": 0.27, "0 to 0.3 eV": 0.23, "0 to 1.5 eV": 0.18}, "shares_at_the_fermi_level_percent": {"Ni 3d": 76, "S 3p": 15, "Ga 4p": 2, "Ga 4s": 1, "the rest": 7}, "states_at_the_fermi_level_per_eV_per_atom_of_its_element": {"Ni 3d": 0.69, "Ga 4s": 0.007, "Ga 4p": 0.018, "S 3p": 0.067}}, "structure": {"cell": {"a": 3.644, "c": 5.398}, "sites": [["Ni", "1a", 0, 0, 0], ["Ga", "1c", 0.5, 0.5, 0.5], ["S", "2g", 0, 0.5, 0.239]], "relaxed_in": "r²SCAN", "starting_structure": "a calculated one from the Alexandria database"}, "ground_state": {"method": "r²SCAN", "program": "our DFT code", "energy_above_hull_meV_per_atom": 47, "magnetic_order": "ferromagnetic", "kind_of_order_is_decided_in_this_method": false}, "notes_on_the_results": {"notes": ["Part of Ga 4p lies far down, among the s bands, which pull its lower mark down to −15.0 eV, and can pull its centre too, which comes out at −7.71 eV, so neither is given as a value.", "Within 1.5 eV of the Fermi level the density of states, per eV and atom and averaged over about 0.1 eV, is highest (1.46) at the lower end of that range. Within 1.5 eV of the Fermi level it is lowest (0.018) at +1.05 eV.", "The remaining notes are on the crystal's structure and ground state.", "The magnetic order is undecided, since an order that lay near or below parallel spins in rougher runs has no final run on this structure.", "A distortion to a lower symmetry shifts atoms by up to 0.09 Å, which is averaged out in the structure that is given."]}, "run_times": {"this_property": ["Our DFT code, r²SCAN single point with density of states (16 atoms, 160 k-points, 1,152-point k-mesh for the density of states, spin-polarised): 1.7 min on 16 vCPUs (AMD EPYC)."]}}